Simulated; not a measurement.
{"formula": "Tl3VS4", "space_group": "I-43m", "property": "effective masses", "method": {"name": "r²SCAN+rVV10 without spin–orbit coupling or phonons, as the bare bands' conductivity masses, averaged over each edge's carriers at 300 K", "program": "The DFT code and BoltzTraP2 26.3.1", "known_error": "In our tests against HSE06 with spin–orbit coupling, r²SCAN's mean masses were 8% off for the electrons of 12 semiconductors and 13% off for the holes of nine, which were mostly too light."}, "notes": ["The distance to the next band is the least at one k-point, among the states within 0.1 eV of the edge.", "Spin–orbit coupling on its heavy atoms can change the masses markedly.", "The remaining notes are on the crystal's structure and ground state.", "The gap in r²SCAN+rVV10 is typically 20 to 30% too narrow, by our tests."], "structure": {"cell": {"a": 7.503}, "sites": [["Tl", "6b", 0, 0.5, 0.5], ["V", "2a", 0, 0, 0], ["S", "8c", 0.1657, 0.1657, 0.1657]], "relaxed_in": "r²SCAN+rVV10", "starting_structure": "a measured one from the Crystallography Open Database"}, "values": {"electron_mass_mₑ": 2.0, "electron_density_of_states_mass_mₑ": 5.9, "effective_density_of_conduction_states_at_300_K_per_cm3": 3.6e+20, "conduction_bottom_at": "N", "distance_to_the_next_conduction_band_eV": 0.08, "hole_mass_mₑ": 1.7, "hole_density_of_states_mass_mₑ": 6.3, "effective_density_of_valence_states_at_300_K_per_cm3": 4e+20, "valence_top_at": "N", "distance_to_the_next_valence_band_eV": 0.04}, "ground_state": {"method": "r²SCAN+rVV10", "program": "dft", "energy_above_hull_meV_per_atom": 0, "magnetic_order": "none"}, "run_times": {"this_property": ["r²SCAN+rVV10 single point with band energies, 2 runs (8 atoms, 4×4×4 k-mesh): 7 s (bands at 19 k-points) and 10 s (bands at 20 k-points) on 4 vCPUs (AMD EPYC).", "r²SCAN+rVV10 single point with band energies, 4 runs (8 atoms, 4×4×4 k-mesh): from 9 s (bands at 112 k-points) to 13 s (bands at 320 k-points) on 16 vCPUs (AMD EPYC), summing to 46 s.", "BoltzTraP2, band interpolation and Boltzmann transport (8 atoms, 8 bands, 371 irreducible k-points): 12 s on 4 vCPUs (AMD EPYC).", "Together these used 14 vCPU-minutes."]}}